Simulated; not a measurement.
{"formula": "PbCuScS3", "space_group": "Cmcm", "property": "orbital make-up of the electronic states", "method": {"name": "r²SCAN, with Löwdin's projections of the states", "program": "our DFT code", "known_error": "In our tests on 61 crystals, our DFT code and VASP agreed within 0.05 eV on a centre and 1 point on a share nine times in ten, but another choice of orbitals often changes a share by 10 to 60% of itself, and typically moves a centre by 0.1 eV, or by 0.3 for an early metal's d and 0.7 for a metal's p."}, "notes": ["Our DFT code projects the states on free atoms' orbitals, made orthogonal by Löwdin's method, and our own script averages over energy, so counts and shares are approximate.", "A shell's centre is the mean energy of the middle 80% of its filled states, over all its element's atoms, and its marks are the means around their 10% and 90% points. Its count includes its share of the bonds, so a formally empty shell has one too.", "Energies are from the valence-band top, and states are counted down to −12 eV, or −17 for Pb 6s, Pb 6p, Sc 3d and S 3p. A shell may have gaps between its marks, so its centre is a mean and needn't be a level. Weight in a distant band can pull a mark far out, and the centre too.", "The shares of the highest filled and the lowest empty state are means over any states that are degenerate with them. Those within 0.3 eV can differ, since a flatter band nearby can outweigh that state.", "The rest of the states lies in shells that aren't named, such as most elements' outer s, or in no orbital, as between the atoms. Most metals' empty p shells aren't projected on, so their neighbours' counts and shares take in part of that weight.", "The d shell of Sc is wide enough to take in part of the neighbours' states, so its weight in the filled states can be too high.", "These states are calculated without spin–orbit coupling, which would split Pb 6p.", "The remaining notes are on the crystal's structure and ground state.", "r²SCAN puts Cu's and Ag's filled d levels too high, so such a compound's gap is typically 0.6 to 1.1 eV too narrow, and can close.", "With spin–orbit coupling a gap in r²SCAN is usually too narrow, so it needn't be nearer the real one than the gap without."], "structure": {"cell": {"a": 3.802, "b": 12.921, "c": 9.754}, "sites": [["Pb", "4c", 0, 0.25, 0.25], ["Cu", "4c", 0, 0.5322, 0.25], ["Sc", "4a", 0, 0, 0], ["S", "4c", 0, 0.9276, 0.25], ["S", "8f", 0, 0.3674, 0.5572]], "relaxed_in": "r²SCAN", "starting_structure": "a calculated one, made by putting other elements into a structure from the Materials Project or the Crystallography Open Database and relaxing it with the learned potential PET-OMat"}, "values": {"filled_shells": {"Pb 6s": {"electrons_per_atom": 2.0, "centre_eV": -7.59, "lower_mark_eV": -9.4, "upper_mark_eV": -2.6}, "Pb 6p": {"electrons_per_atom": 1.4, "centre_eV": null, "lower_mark_eV": null, "upper_mark_eV": -1.4}, "Cu 3d": {"electrons_per_atom": 9.7, "centre_eV": -2.15, "lower_mark_eV": -3.9, "upper_mark_eV": -0.7}, "Sc 3d": {"electrons_per_atom": 1.7, "centre_eV": null, "lower_mark_eV": null, "upper_mark_eV": -1.0}, "S 3p": {"electrons_per_atom": 4.8, "centre_eV": -3.12, "lower_mark_eV": -5.1, "upper_mark_eV": -0.8}}, "shares_within_0.3_eV_of_the_valence_band_top_percent": {"S 3p": 55, "Cu 3d": 36, "Sc 3d": 3, "Pb 6s": 2, "Pb 6p": 2, "the rest": 2}, "shares_within_0.3_eV_of_the_conduction_band_bottom_percent": {"Sc 3d": 46, "Pb 6p": 32, "S 3p": 8, "Cu 3d": 3, "the rest": 10}, "shares_of_the_highest_filled_state_percent": {"S 3p": 61, "Cu 3d": 38, "the rest": 1}, "shares_of_the_lowest_empty_state_percent": {"Sc 3d": 46, "Pb 6p": 34, "S 3p": 6, "Cu 3d": 2, "the rest": 11}}, "ground_state": {"method": "r²SCAN", "program": "our DFT code", "energy_above_hull_meV_per_atom": 0, "magnetic_order": "none"}, "notes_on_the_results": {"notes": ["Part of Pb 6p lies far down, among the s bands, which pull its lower mark down to −13.1 eV, and can pull its centre too, which comes out at −5.07 eV, so neither is given as a value.", "Part of Sc 3d lies far down, among the s bands, which pull its lower mark down to −9.7 eV, and can pull its centre too, which comes out at −3.18 eV, so neither is given as a value."]}, "run_times": {"this_property": ["Our DFT code, r²SCAN single point with density of states (12 atoms, 147 k-points, 1,350-point k-mesh for the density of states): 48 s on 16 vCPUs (Intel Xeon)."]}}